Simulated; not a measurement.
{"formula": "AgH4F5", "space_group": "I4_1/a", "property": "electric field gradients and quadrupole couplings", "method": {"name": "r²SCAN", "program": "dft", "known_error": "In our tests on 74 crystals, 83 quadrupole couplings of various elements lay typically 10% from the measured ones, and within 25% four times in five, though small ones can be far off."}, "notes": ["The gradients are for atoms at rest. Vzz is the tensor's principal value of largest size. A coupling is the size of eQVzz/h, for the isotope's tabulated quadrupole moment Q (Stone, IAEA, INDC(NDS)-0833, 2021). A site's number counts its element's sites in the structure's order.", "Our tests had no ²H.", "The remaining notes are on the crystal's structure and ground state.", "r²SCAN puts Cu's and Ag's filled d levels too high, so such a compound's gap is typically 1 to 2 eV too narrow, and can close."], "values": {"sites": {"Ag": {"Vzz_1e21_V_per_m2": -0.75, "asymmetry": 0.0}, "H": {"Vzz_1e21_V_per_m2": 2.77, "asymmetry": 0.01, "Vzz_axis": "towards a neighbouring F", "isotope": "2H", "quadrupole_coupling_size_MHz": 0.192, "highest_NQR_line_MHz": 0.144}, "F1": {"Vzz_1e21_V_per_m2": -0.98, "asymmetry": 0.0}, "F2": {"Vzz_1e21_V_per_m2": 18.7, "asymmetry": 0.17}}}, "structure": {"origin_choice": 2, "cell": {"a": 5.989, "c": 12.173}, "sites": [["Ag", "4a", 0, 0.25, 0.125], ["H", "16f", 0.1237, 0.0874, 0.6898], ["F", "4b", 0, 0.25, 0.625], ["F", "16f", 0.2115, 0.4813, 0.2679]], "relaxed_in": "r²SCAN", "starting_structure": "a guess, made by putting other elements into another crystal's structure, and relaxing or resizing it with learned potentials"}, "ground_state": {"method": "r²SCAN", "program": "dft", "energy_above_hull_meV_per_atom": 1, "magnetic_order": "none"}, "notes_on_the_results": {"notes": ["Among the atoms of H, Vzz lies along 4 different directions."]}, "run_times": {"this_property": ["r²SCAN single point with electric field gradients (20 atoms, 200 k-points): 14 s on 4 vCPUs (Intel Xeon)."]}}